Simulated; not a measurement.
{"material": "amorphous Si₈₈Li₁₂ oxide", "family": "silicate glasses and oxynitrides", "design": {"base": "Si", "second": "Li", "second_percent": 12, "third": null, "third_percent": 0, "fourth": null, "fourth_percent": 0, "nitrogen": 0}, "nominal_atomic_percent": {"Li": 4.26, "O": 64.54, "Si": 31.21}, "method": "One cell of this glass, which learned potentials quenched from the melt and DFT then relaxed. One cell's values scatter about the glass's. Springs kept the hot anions from pairing. So fast a quench leaves more disorder than a real glass has, and the composition may really crystallise or unmix. VASP then calculated the cells in r²SCAN+rVV10 at one k-point, without spin. A cell counts as relaxed if no force is over 0.15 eV/Å. A learned potential proposes how the ions follow a strain or a field, and directions in which it slides are pinned. That can leave one cell's modulus a fifth too high. The moduli are Voigt's averages, an upper bound. Neighbours are counted within 1.32 times the cation's usual distance to its three nearest anions, and their means are over the cations. The mean bond length averages each kind of bond's median. The formation energy is from the elements' crystals and molecules, whose runs had their own cutoff and k-meshes, with no correction. The electrons' responses are plain r²SCAN's. The spectrum is of independent electrons on a finer mesh, with the empty bands raised by HSE06's shift. Tauc's line is fitted where α is 30,000 to 200,000 per cm, and no gap is given where it ends well below the cells' lowest transitions. The index is at 633 nm, from ε∞ in a finite field, with that spectrum's dispersion.", "check_against_measurements": {"summary": "Against measurements on dense films and bulk glasses of oxides and oxynitrides, this method's mean error, and its root-mean-square error in a change, were: density 1% low and 5% (45 cases); Young's modulus 18% low and 21% (29 cases); index 1% high and 3% (34 cases); dielectric constant κ 3% low and 37% (76 cases); Tauc gap 13% low and 23% (31 cases, and 1 with no value). Over amorphous materials of all sorts, they were 1% high and 2% for 50 bond lengths, and 1% high and 13% for 53 coordination numbers. No formation energy or thermal conductivity was compared.", "properties": {"density": {"bar": "met", "least_change_taken_as_resolved": "12%"}, "Young's modulus": {"bar": "missed, with an error in a change of 21% (23% among films), against a bar of 11% and 64% for predicting no change", "least_change_taken_as_resolved": "26%"}, "refractive index": {"bar": "missed, with an error in a change of 4.1% among films, against a bar of 3.5% and 19% for predicting no change", "least_change_taken_as_resolved": "7%"}, "dielectric constant κ": {"bar": "missed, with an error in a change of 37% (45% among films), against a bar of 15% and 90% for predicting no change", "least_change_taken_as_resolved": "57%"}, "Tauc gap": {"bar": "missed, with an error in a change of 23%, against a bar of 9% and 39% for predicting no change", "least_change_taken_as_resolved": "26%"}, "mean bond length": {"bar": "missed, with an error in a change of 2.7% among films, against a bar of 2% and 22% for predicting no change", "least_change_taken_as_resolved": "4%"}, "mean coordination number": {"bar": "missed, with an error in a change of 13% (15% among films), against a bar of 10% and 69% for predicting no change", "least_change_taken_as_resolved": "17%"}}}, "atoms_in_the_cell": {"Li": 4, "O": 64, "Si": 31}, "density_g_per_cm3": 2.459, "youngs_modulus_gpa": 90.054, "mean_coordination": 4.029, "mean_bond_length_angstrom": 1.676, "formation_energy_ev_per_atom": -2.945, "static_dielectric_constant": 4.926, "refractive_index": 1.522, "tauc_gap_ev": 7.432, "bulk_modulus_gpa": 56.714, "shear_modulus_gpa": 36.449, "electronic_dielectric_constant": 2.291, "hse06_gap_between_levels_at_gamma_ev": 6.185, "failures": [], "structure_from_the_learned_potential": {"cubic_cell_side_angstrom": 10.919, "positions_angstrom": {"Li": [[2.665, 7.892, 8.315], [8.473, 8.094, 6.735], [6.038, 10.249, 5.031], [4.276, 2.521, 8.124]], "O": [[9.009, 5.998, 6.147], [1.76, 9.755, 8.139], [4.894, 6.4, 8.831], [9.612, 4.65, 3.92], [10.589, 1.647, 7.48], [2.346, 1.194, 4.294], [6.1, 2.222, 7.022], [7.234, 5.564, 8.048], [1.033, 10.706, 10.556], [0.703, 2.977, 3.348], [5.812, 4.234, 2.37], [4.373, 3.237, 10.784], [0.068, 5.647, 10.453], [5.316, 2.869, 4.573], [7.457, 6.333, 4.161], [8.117, 5.509, 1.606], [7.234, 0.342, 2.717], [4.198, 9.175, 8.008], [2.783, 9.526, 3.749], [0.522, 9.494, 1.901], [6.985, 3.423, 0.289], [10.319, 3.941, 1.354], [3.423, 5.682, 10.843], [10.727, 3.085, 9.742], [8.358, 8.711, 4.843], [10.111, 10.313, 8.822], [7.558, 1.467, 4.979], [3.517, 0.914, 8.332], [9.243, 3.962, 7.866], [4.556, 8.058, 10.743], [7.652, 8.042, 2.281], [3.032, 4.857, 6.311], [6.401, 10.373, 9.133], [4.768, 0.289, 3.669], [3.323, 7.308, 5.085], [1.791, 3.758, 0.291], [10.085, 7.211, 2.397], [6.051, 1.855, 9.393], [9.564, 6.67, 8.489], [2.985, 9.767, 0.995], [5.337, 6.097, 6.284], [7.496, 4.009, 5.427], [6.115, 10.636, 6.841], [4.037, 7.705, 2.366], [3.013, 4.02, 8.785], [6.585, 8.055, 7.612], [8.186, 0.988, 7.962], [9.514, 0.073, 3.876], [1.821, 6.367, 8.136], [8.988, 2.385, 2.886], [0.861, 3.949, 7.386], [3.36, 3.036, 2.761], [1.62, 7.323, 3.091], [0.396, 8.224, 9.793], [4.185, 5.183, 4.039], [5.507, 9.759, 1.543], [10.889, 8.85, 4.381], [3.384, 10.536, 6.018], [9.667, 10.246, 6.374], [6.022, 5.903, 0.266], [5.864, 8.583, 4.301], [5.46, 1.406, 1.194], [9.065, 7.402, 0.02], [1.724, 1.054, 1.798]], "Si": [[8.702, 7.041, 1.558], [2.137, 4.92, 7.676], [10.277, 6.991, 9.923], [3.127, 4.153, 10.404], [0.311, 8.232, 2.908], [6.746, 4.769, 1.16], [9.61, 0.367, 7.641], [6.565, 0.899, 8.118], [8.805, 5.48, 7.681], [4.656, 3.789, 3.407], [0.238, 4.107, 0.002], [3.189, 10.487, 7.647], [2.029, 2.112, 3.0], [5.754, 2.399, 10.861], [5.689, 0.24, 2.278], [8.325, 1.117, 3.596], [3.954, 5.868, 5.467], [3.336, 10.858, 4.458], [1.561, 10.495, 1.143], [6.599, 2.66, 5.555], [7.21, 7.935, 3.868], [10.62, 3.133, 8.122], [0.618, 9.767, 9.321], [5.802, 9.469, 7.954], [8.394, 5.216, 4.836], [10.158, 3.51, 2.894], [3.032, 7.927, 3.621], [5.996, 6.51, 7.677], [4.742, 6.499, 10.44], [9.632, 9.725, 4.848], [4.262, 8.821, 1.212]]}}, "structure_relaxed_by_dft": {"cubic_cell_side_angstrom": 10.909, "positions_angstrom": {"Li": [[2.664, 7.881, 8.292], [8.513, 8.09, 6.76], [6.07, 10.263, 5.014], [4.295, 2.533, 8.155]], "O": [[8.995, 6.007, 6.141], [1.756, 9.76, 8.134], [4.884, 6.388, 8.819], [9.598, 4.662, 3.917], [10.579, 1.628, 7.465], [2.34, 1.195, 4.289], [6.084, 2.221, 7.017], [7.229, 5.548, 8.046], [1.027, 10.706, 10.543], [0.696, 2.985, 3.349], [5.81, 4.231, 2.362], [4.377, 3.241, 10.777], [0.064, 5.635, 10.44], [5.312, 2.867, 4.561], [7.432, 6.33, 4.156], [8.113, 5.51, 1.606], [7.234, 0.332, 2.726], [4.191, 9.151, 7.986], [2.783, 9.521, 3.749], [0.517, 9.491, 1.905], [6.99, 3.429, 0.281], [10.294, 3.93, 1.348], [3.416, 5.679, 10.846], [10.714, 3.071, 9.73], [8.338, 8.707, 4.831], [10.092, 10.288, 8.82], [7.548, 1.459, 4.984], [3.563, 0.899, 8.344], [9.244, 3.957, 7.847], [4.54, 8.059, 10.719], [7.638, 8.044, 2.277], [3.045, 4.85, 6.312], [6.388, 10.354, 9.129], [4.764, 0.296, 3.661], [3.322, 7.303, 5.085], [1.785, 3.748, 0.3], [10.077, 7.206, 2.394], [6.045, 1.85, 9.387], [9.556, 6.671, 8.479], [2.977, 9.765, 0.997], [5.343, 6.084, 6.271], [7.486, 4.009, 5.428], [6.111, 10.625, 6.832], [4.047, 7.702, 2.358], [3.007, 4.021, 8.787], [6.586, 8.041, 7.603], [8.172, 0.98, 7.952], [9.519, 0.077, 3.886], [1.795, 6.358, 8.122], [8.968, 2.391, 2.894], [0.872, 3.921, 7.373], [3.354, 3.037, 2.75], [1.631, 7.318, 3.078], [0.412, 8.213, 9.795], [4.179, 5.184, 4.027], [5.505, 9.759, 1.527], [10.88, 8.828, 4.386], [3.374, 10.537, 6.018], [9.649, 10.207, 6.382], [6.019, 5.91, 0.263], [5.84, 8.588, 4.294], [5.465, 1.418, 1.203], [9.058, 7.406, 0.015], [1.714, 1.061, 1.795]], "Si": [[8.694, 7.045, 1.555], [2.133, 4.91, 7.666], [10.272, 6.986, 9.915], [3.121, 4.148, 10.407], [0.316, 8.221, 2.906], [6.744, 4.771, 1.156], [9.592, 0.352, 7.638], [6.548, 0.894, 8.11], [8.801, 5.477, 7.673], [4.65, 3.788, 3.396], [0.232, 4.096, 0.003], [3.193, 10.478, 7.644], [2.021, 2.118, 2.998], [5.757, 2.4, 10.852], [5.691, 0.241, 2.276], [8.323, 1.115, 3.601], [3.954, 5.862, 5.459], [3.336, 10.854, 4.456], [1.552, 10.494, 1.142], [6.589, 2.659, 5.551], [7.186, 7.933, 3.861], [10.613, 3.116, 8.109], [0.615, 9.756, 9.318], [5.795, 9.454, 7.943], [8.375, 5.221, 4.831], [10.14, 3.516, 2.893], [3.042, 7.923, 3.617], [5.993, 6.498, 7.669], [4.732, 6.497, 10.428], [9.622, 9.706, 4.846], [4.258, 8.821, 1.201]]}}, "run_times": ["melt and quench on the learned potential PET-MAD-S 1.6 (with VASP's single points, to correct its pressure), 6 runs (99 to 102 atoms): 6,516 to 7,664 s each on 4 vCPUs (AMD EPYC, Intel Xeon).", "r²SCAN+rVV10 relaxation in VASP, 6 runs (99 to 102 atoms): 218 to 592 s each on 16 vCPUs (AMD EPYC, Intel Xeon).", "r²SCAN response to a field in VASP, 4 runs (99 atoms): 587 to 1,632 s each on 16 vCPUs (AMD EPYC, Intel Xeon).", "r²SCAN response to a field in VASP (again, by damped steps, as the Born charges had missed their sum rule), 3 runs (99 atoms): 916 to 1,562 s each on 16 vCPUs (AMD EPYC, Intel Xeon).", "r²SCAN+rVV10 force constants in VASP, 4 runs (99 atoms): 451 to 1,027 s each on 16 vCPUs (AMD EPYC, Intel Xeon).", "r²SCAN+rVV10 elastic constants in VASP, 6 runs (99 to 102 atoms): 523 to 1,128 s each on 16 vCPUs (AMD EPYC, Intel Xeon).", "HSE06 levels in VASP, 4 runs (99 atoms): 113 to 153 s each on 16 vCPUs (AMD EPYC, Intel Xeon).", "r²SCAN optical spectrum in VASP, 4 runs (99 atoms): 320 to 1,031 s each on 16 vCPUs (AMD EPYC, Intel Xeon)."]}